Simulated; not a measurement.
{"formula": "Ge2ON2", "space_group": "Imm2", "property": "lattice thermal conductivity", "of": {"temperature_K": 300}, "method": {"name": "the phonons' Boltzmann equation with three-phonon, four-phonon and isotope scattering, and wave-like tunnelling between branches, on forces from r²SCAN", "program": "The DFT code, phono3py 4.13 and FourPhonon 1.3, with our own scripts for the force constants", "known_error": "In our test of r²SCAN near 300 K on 44 crystals that are bonded in three dimensions, it lay typically 13% above single crystals' measured values and 50% above polycrystals', and one in ten was off by a factor of 2."}, "notes": ["The conductivity is a mean over directions, for the perfect lattice as it is at 0 K, whether or not that survives to this temperature.", "The force constants were fitted to the forces in 218 randomly displaced supercells, with Born charges found by perturbation theory with r²SCAN.", "The strongest bonds set the cubic forces' share, which says little of a loosely held atom.", "The carriers' medians are weighted by the heat that each mode carries, and that of the free path needn't be the product of the other two. These medians follow whichever modes still carry the heat, so more scattering can raise them.", "Branches are counted from the lowest at each wavevector.", "The phonons' mesh has 2,926 wavevectors, and a listed mode's share of the heat is that of all its equivalent wavevectors together. The modes nearest Γ also stand for the longer waves that the mesh misses, so their shares, and those of the lowest frequencies, depend on the mesh.", "The grains' walls are taken to scatter every phonon. The values by axis within one grain include tunnelling.", "The crystal is taken as perfectly ordered, and any mixing of its elements on one kind of site, as in a solid solution, would usually lower the conductivity, and greatly if their masses differ widely.", "Wavevectors q are in the reciprocal axes of the conventional cell.", "The remaining notes are on the crystal's structure and ground state.", "The gap in r²SCAN is typically 20 to 30% too narrow, by our tests."], "caution": "The crystal's structure or ground state is in some doubt; see the notes after the results.", "structure": {"cell": {"a": 3.067, "b": 9.223, "c": 4.873}, "sites": [["Ge", "4d", 0, 0.1756, 0], ["O", "2a", 0, 0, 0.1405], ["N", "4d", 0, 0.2948, 0.3039]], "relaxed_in": "r²SCAN", "starting_structure": "a calculated one from the Alexandria database"}, "values": {"conductivity_W_per_m_K": 60, "conductivity_by_axis_W_per_m_K": {"a": 85, "b": 49, "c": 45}, "isotopically_pure_conductivity_W_per_m_K": 65, "conductivity_in_100_nm_grains_W_per_m_K": 26, "conductivity_by_axis_within_one_100_nm_grain_W_per_m_K": {"a": 38, "b": 21, "c": 19}, "frequency_below_which_heat_is_carried_in_100_nm_grains_cm-1": {"50%": 130, "90%": 268}, "percent_of_heat_by_the_lowest_three_branches_in_100_nm_grains": 79, "lattice_thermal_diffusivity_mm2_per_s": 30, "isochoric_heat_capacity_MJ_per_m3_K": 2.01, "heat_carriers": {"median_free_path_nm": 130, "median_speed_km_per_s": 4.0, "median_lifetime_ps": 28, "percent_of_heat_capacity_that_carries_half_the_heat": 2.6}, "frequency_below_which_heat_is_carried_cm-1": {"50%": 88, "90%": 200}, "percent_of_heat_by_frequency_cm-1": {"0 to 50": 20, "50 to 100": 35, "100 to 150": 23, "150 to 200": 12, "200 to 250": 4, "250 to 300": 2, "over 300": 3}, "percent_of_heat_by_branch": {"1": 29, "2": 35, "3": 26, "4": 4, "5": 1, "6": 2, "7 to 15": 3}, "modes_that_carry_the_most_heat": [{"branch": 3, "at": "q = (1/19, 1/7, 0)", "equivalent_wavevectors": 4, "frequency_cm-1": 52, "speed_km_per_s": 8.3, "lifetime_ps": 120, "percent_of_heat": 1.7}, {"branch": 3, "at": "q = (1/19, 1/7, 1/11)", "equivalent_wavevectors": 8, "frequency_cm-1": 64, "speed_km_per_s": 7.5, "lifetime_ps": 76, "percent_of_heat": 1.7}, {"branch": 3, "at": "q = (0, 1/7, 0)", "equivalent_wavevectors": 2, "frequency_cm-1": 33, "speed_km_per_s": 6.3, "lifetime_ps": 340, "percent_of_heat": 1.5}, {"branch": 2, "at": "q = (0, 0, 1/11)", "equivalent_wavevectors": 2, "frequency_cm-1": 28, "speed_km_per_s": 4.4, "lifetime_ps": 520, "percent_of_heat": 1.5}, {"branch": 3, "at": "q = (1/19, 0, 0)", "equivalent_wavevectors": 2, "frequency_cm-1": 50, "speed_km_per_s": 8.5, "lifetime_ps": 150, "percent_of_heat": 1.4}, {"branch": 2, "at": "q = (1/19, 1/7, 0)", "equivalent_wavevectors": 4, "frequency_cm-1": 34, "speed_km_per_s": 5.8, "lifetime_ps": 190, "percent_of_heat": 1.4}, {"branch": 2, "at": "q = (0, 1/7, 0)", "equivalent_wavevectors": 2, "frequency_cm-1": 17, "speed_km_per_s": 3.4, "lifetime_ps": 1000, "percent_of_heat": 1.3}, {"branch": 1, "at": "q = (1/19, 1/7, 0)", "equivalent_wavevectors": 4, "frequency_cm-1": 28, "speed_km_per_s": 4.2, "lifetime_ps": 360, "percent_of_heat": 1.3}], "heat_capacity_weighted_anharmonic_linewidth_percent_of_frequency": 0.7, "cubic_forces_at_classical_thermal_displacements_percent_of_harmonic": 13, "four_phonon_percent_of_heat_carrying_phonons_scattering": 5, "tunnelling_percent_of_conductivity": 0}, "ground_state": {"method": "r²SCAN", "program": "dft", "energy_above_hull_meV_per_atom": 31, "magnetic_order": "none"}, "notes_on_the_results": {"notes": ["The conductivity would be 5% higher without four-phonon scattering, and 3% lower in the relaxation-time approximation.", "Our own correction for the longest sound waves, which phono3py's mesh samples poorly, gives 8% of the conductivity.", "By the fitted force constants, the lowest optical mode at Γ is 192 cm⁻¹, moving the atoms mostly along a, with 90% of its kinetic energy on Ge; and the lowest mode of the waves that double the cell, at q = (0, 1/2, 1/2), is 54 cm⁻¹, with 73% of its kinetic energy on Ge, 14% on N and 13% on O. A mode can be low because its atoms are heavy, so these shares needn't show which atom is held most loosely.", "A separate calculation of its harmonic spectrum, by frozen waves, found no imaginary mode at its own wavevectors.", "The remaining notes are on the crystal's structure and ground state.", "Another structure of this formula, a measured one (COD 1001224) in space group Cmc2_1, lies 26 meV per atom below the crystal."]}, "run_times": {"this_property": ["Drawing of randomly displaced supercells: 1 s on 4 vCPUs (Intel Xeon).", "r²SCAN single point, 222 runs: from 5 s (20 atoms, 12 k-points) to 27 s (30 atoms, 12 k-points) on 4 vCPUs (Intel Xeon), summing to 46 min.", "r²SCAN DFPT permittivity and Born charges with their ground state (5 atoms, 128 k-points, further k-points of its own for the field's response): 12 s on 4 vCPUs (Intel Xeon).", "phono3py and FourPhonon, phonon Boltzmann transport with three-phonon scattering and randomly sampled four-phonon processes, after a fit of force constants to given forces (5 atoms, 2,926 three-phonon q-points): 6.3 min on 16 vCPUs (Intel Xeon).", "Together these used 4.8 vCPU-hours."]}}